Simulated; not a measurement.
{"formula": "NbVMoRu", "space_group": "F-43m", "property": "Mössbauer parameters", "of": {"nucleus": "99Ru"}, "method": {"name": "r²SCAN", "program": "dft", "known_error": "In our tests its isomer shifts missed 11 measured ones by 0.06 mm/s on average, of a range of 1.9."}, "notes": ["The parameters are for atoms at rest. Velocities are for the γ ray of 89.4 keV.", "The isomer shift is against Ru metal, from the density at the nucleus by a straight line that is fitted to the measured shifts of 11 sites. Four of those are complex ions, which we calculated in salts of our own choice."], "structure": {"cell": {"a": 6.213}, "sites": [["Nb", "4a", 0, 0, 0], ["V", "4b", 0.5, 0.5, 0.5], ["Mo", "4c", 0.25, 0.25, 0.25], ["Ru", "4d", 0.75, 0.75, 0.75]], "relaxed_in": "r²SCAN", "starting_structure": "a calculated one from the Alexandria database"}, "values": {"sites": {"Ru": {"isomer_shift_mm_per_s": 0.1, "quadrupole_coupling_mm_per_s": 0}}}, "ground_state": {"method": "r²SCAN", "program": "dft", "energy_above_hull_meV_per_atom": 39, "magnetic_order": "none"}, "notes_on_the_results": {"notes": ["By Löwdin's projections, Ru's d orbitals hold 7.26 electrons. These counts move charge from anions to cations, so they compare only between sites with like neighbours, and to about 0.03 electron."]}, "run_times": {"this_property": ["r²SCAN single point with electric field gradients, 2 runs (4 atoms): 15 s (19×19×19 k-mesh) and 38 s (26×26×26 k-mesh) on 4 vCPUs (AMD EPYC).", "r²SCAN single point (4 atoms, 15×15×15 k-mesh): 16 s on 4 vCPUs (AMD EPYC).", "Together these used 4.6 vCPU-minutes."]}}